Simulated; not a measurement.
{"formula": "Sr8PtIn2", "space_group": "C2/m", "property": "magnetic ground state among collinear orders", "method": {"name": "r²SCAN", "program": "dft", "known_error": "On metals with no moment on V to Ni or in an f shell in our tests, it told rightly whether a magnet has a net moment or is an antiferromagnet in 4 of 7, gave moments to 7 of 18 that have no magnetic order, and made weak magnets' moments several times too large. Its competing phases and elements may have used any of our builds. Put on one zero, their energies agreed within 0.13 meV per atom in nine of ten, but about one magnetic run in fifty ended in another state."}, "notes": ["The values with spin–orbit coupling rest on a further run, with no atom moved and the spins started along c. All the others leave it out.", "The polarisation is averaged over about 0.1 eV."], "caution": "Some of these results are doubtful; see the notes after them.", "values": {"magnetic_order": "ferromagnetic", "kind_of_order_is_decided_in_this_method": false, "net_moment_μB_per_formula_unit": 0.56, "magnetisation_T": 0.015, "spin_polarisation_at_fermi_level_percent": 10, "with_spin_orbit": {"net_spin_moment_μB_per_formula_unit": 0.5}, "without_it_on_the_same_k_points": {"net_spin_moment_μB_per_formula_unit": 0.54}, "list_of_orders": [{"order": "parallel spins", "energy_meV_per_magnetic_atom": 0}, {"order": "no moments", "energy_meV_per_magnetic_atom": 2.4}]}, "structure": {"cell": {"a": 20.127, "b": 5.765, "c": 7.705, "beta": 108.31}, "sites": [["Sr", "4i", 0.0931, 0, 0.4134], ["Sr", "4i", 0.1504, 0, 0.9524], ["Sr", "4i", 0.2884, 0, 0.7033], ["Sr", "4i", 0.4755, 0, 0.2025], ["Pt", "2a", 0, 0, 0], ["In", "4i", 0.3197, 0, 0.2923]], "relaxed_in": "r²SCAN", "starting_structure": "a calculated one from the Alexandria database"}, "ground_state": {"method": "r²SCAN", "program": "dft", "energy_above_hull_meV_per_atom": 63}, "notes_on_the_results": {"notes": ["By their coarse meshes of k-points, the list's energies can be several meV off.", "The magnetic order is undecided, since the lowest states are too close to rank with confidence. One of them has no moments, and the values are for another. The moment lies between the atoms. DFT often gives a metal weak moments that the real one lacks, so this one's may not be real.", "No state is clearly lower than this one, of those found from nine collinear starts. The list's distances and energies, per magnetic atom, are from rougher runs with fewer k-points, on the structure relaxed from parallel spins. With the two compared states relaxed and with the full k-points, the best other state lies 1.8 meV per magnetic atom higher. Most of the moment lies outside the spheres of the atoms that count as magnetic, so these energies aren't couplings between those atoms' spins. One rougher run, whose opposed spins are slight within the atomic spheres, ended 0.4 meV per magnetic atom above parallel spins, and isn't counted among the other states. The atoms that count as magnetic here are 3/4 of the Sr."]}}